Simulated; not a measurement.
{"formula": "La3Mg2Ga", "space_group": "Cmmm", "property": "relaxed structure and formation energy", "method": {"name": "r²SCAN", "program": "dft", "known_error": "On alloys and other crystals with few anions or none in our tests, it missed measured formation enthalpies by 0.05 eV per atom and volumes by 1.5% on average. Its competing phases and elements may have used one too. Put on one zero, their energies agreed within 0.13 meV per atom in nine of ten, but about one magnetic run in fifty ended in another state."}, "notes": ["A learned potential took the relaxation's first steps, and DFT finished it. No distortion of lower symmetry was looked for, except any that an order of spins or orbitals brings, so the crystal may be unstable against one.", "The hull is built from a list of measured and predicted phases of these elements, in the same method. Most of those were relaxed by a learned potential and then loosely by DFT, which in a few left the potential's cell as it was.", "The states at the Fermi level are averaged over about 0.1 eV.", "A label such as La1 counts that element's sites, in the structure's order.", "The formation energy is relative to double hcp La, hcp Mg and α-Ga.", "Our list of phases has no other structure of this formula, so none was compared."], "values": {"formation_energy_eV_per_atom": -0.294, "energy_above_hull_meV_per_atom": 31, "cohesive_energy_eV_per_atom": 3.3, "band_gap_eV": 0.0, "states_at_fermi_level_per_eV_per_atom": 0.99, "unenhanced_sommerfeld_coefficient_mJ_per_K2_per_mol_of_atoms": 2.34, "density_g_per_cm3": 4.97, "volume_Å3_per_atom": 29.8, "magnetic_order": "none", "dimensions_of_bonding": 3, "is_polar": false, "nearest_neighbours_Å": {"La–Ga": 3.21, "La–Mg": 3.4}, "neighbours": {"La1": "4 Ga at 3.37 Å, 4 Mg at 3.57 Å and 6 La (4 at 3.76 and 2 at 3.87 Å)", "La2": "2 Ga at 3.21 Å, 6 Mg (4 at 3.40 and 2 at 3.42 Å) and 4 La (2 at 3.76 and 2 at 3.87 Å)", "Mg": "8 La (4 at 3.40, 2 at 3.42 and 2 at 3.57 Å) and 2 Mg at 3.64 Å", "Ga": "8 La (4 at 3.21 and 4 at 3.37 Å)"}, "shortest_distances_of_other_pairs_Å": {"Ga–Ga": 3.87}, "lowest_mixture_of_other_formulas": [{"formula": "La5Ga3", "space_group": "P4/ncc", "share_of_atoms": 0.444, "formation_energy_eV_per_atom": -0.557, "structure_is_from": "the Materials Project"}, {"formula": "LaMg2", "space_group": "Fd-3m", "share_of_atoms": 0.333, "formation_energy_eV_per_atom": -0.15, "structure_is_from": "the Materials Project"}, {"formula": "LaMg", "space_group": "Pm-3m", "share_of_atoms": 0.222, "formation_energy_eV_per_atom": -0.125, "structure_is_from": "the Materials Project"}], "energy_above_that_mixture_meV_per_atom": 31}, "structure": {"cell": {"a": 5.518, "b": 16.752, "c": 3.868}, "sites": [["La", "2a", 0, 0, 0], ["La", "4i", 0, 0.3472, 0], ["Mg", "4j", 0, 0.179, 0.5], ["Ga", "2c", 0.5, 0, 0.5]], "relaxed_in": "r²SCAN", "before_relaxation": {"source": "a calculated one from the Alexandria database", "space_group": "Cmmm", "cell": {"a": 5.511, "b": 16.649, "c": 3.856}, "sites": [["La", "2a", 0, 0, 0], ["La", "4i", 0, 0.3451, 0], ["Mg", "4j", 0, 0.1764, 0.5], ["Ga", "2c", 0.5, 0, 0.5]]}}, "notes_on_the_results": {"notes": ["The relaxed crystal is itself among the listed phases, one from Alexandria.", "No lower state came from starting with parallel or opposed spins. The first, coarse run had moments, which died in the relaxation."]}, "run_times": {"relaxation_and_ground_state": ["The learned potential PET-MAD, first guess at the structure, which DFT may not use (6 atoms): 16 s on 4 vCPUs (AMD EPYC).", "r²SCAN single point, 9 runs (6 atoms): from 11 s (224 k-points, light settings) to 23 s (224 k-points, spin-polarised, light settings) on 4 vCPUs (AMD EPYC), summing to 2.5 min.", "r²SCAN single point, 4 runs (12 atoms, spin-polarised, light settings): from 10 s (120 k-points) to 36 s (112 k-points) on 16 vCPUs (AMD EPYC), summing to 74 s.", "r²SCAN relaxation, 2 runs (6 atoms, 240 k-points, spin-polarised, 5 steps): 17 to 28 s each on 16 vCPUs (AMD EPYC).", "r²SCAN single point with band energies (6 atoms, 240 k-points, bands at 220 k-points): 9 s on 16 vCPUs (AMD EPYC).", "Together these used 45 vCPU-minutes."]}}